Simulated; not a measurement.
{"formula": "RbKSc2Br8", "space_group": "R-3", "property": "orbital make-up of the electronic states", "method": {"name": "r²SCAN+rVV10, with Löwdin's projections of the states", "program": "our DFT code", "known_error": "In our tests on 61 crystals, our DFT code and VASP agreed within 0.05 eV on a centre and 1 point on a share nine times in ten, but another choice of orbitals often changes a share by 10 to 60% of itself, and typically moves a centre by 0.1 eV, or by 0.3 for an early metal's d and 0.7 for a metal's p."}, "notes": ["Our DFT code projects the states on free atoms' orbitals, made orthogonal by Löwdin's method, and our own script averages over energy, so counts and shares are approximate.", "A shell's centre is the mean energy of the middle 80% of its filled states, over all its element's atoms, and its marks are the means around their 10% and 90% points. Its count includes its share of the bonds, so a formally empty shell has one too.", "Energies are from the valence-band top, and states are counted down to −17 eV. A shell may have gaps between its marks, so its centre is a mean and needn't be a level. Weight in a distant band can pull a mark far out, and the centre too.", "The shares of the highest filled and the lowest empty state are means over any states that are degenerate with them. Those within 0.3 eV can differ, since a flatter band nearby can outweigh that state.", "The rest of the states lies in shells that aren't named, such as most elements' outer s, or in no orbital, as between the atoms. Most metals' empty p shells aren't projected on, so their neighbours' counts and shares take in part of that weight.", "The d shell of Sc is wide enough to take in part of the neighbours' states, so its weight in the filled states can be too high.", "These states are calculated without spin–orbit coupling, which would split Br 4p and Rb 4p.", "The remaining notes are on the crystal's structure and ground state.", "The gap of a halide in r²SCAN+rVV10 is typically 25 to 35% too narrow, by our tests."], "structure": {"cell": {"a": 7.251, "c": 28.715}, "sites": [["Rb", "3a", 0, 0, 0], ["K", "3b", 0, 0, 0.5], ["Sc", "6c", 0, 0, 0.2552], ["Br", "6c", 0, 0, 0.3413], ["Br", "18f", 0.0175, 0.3867, 0.5623]], "relaxed_in": "r²SCAN+rVV10", "starting_structure": "a calculated one from the Alexandria database"}, "values": {"filled_shells": {"Rb 4p": {"electrons_per_atom": 6.0, "centre_eV": -9.21, "lower_mark_eV": -9.2, "upper_mark_eV": -9.2}, "K 3p": {"electrons_per_atom": 6.0, "centre_eV": -11.66, "lower_mark_eV": -11.7, "upper_mark_eV": -11.6}, "Sc 3d": {"electrons_per_atom": 1.6, "centre_eV": null, "lower_mark_eV": null, "upper_mark_eV": -0.5}, "Br 4p": {"electrons_per_atom": 5.5, "centre_eV": -1.03, "lower_mark_eV": -1.9, "upper_mark_eV": -0.2}}, "shares_within_0.3_eV_of_the_valence_band_top_percent": {"Br 4p": 97, "Sc 3d": 2, "the rest": 1}, "shares_within_0.3_eV_of_the_conduction_band_bottom_percent": {"Sc 3d": 85, "Br 4p": 11, "the rest": 4}, "shares_of_the_highest_filled_state_percent": {"Br 4p": 98, "Sc 3d": 1, "the rest": 1}, "shares_of_the_lowest_empty_state_percent": {"Sc 3d": 85, "Br 4p": 10, "the rest": 5}}, "ground_state": {"method": "r²SCAN+rVV10", "program": "our DFT code", "energy_above_hull_meV_per_atom": 114, "magnetic_order": "none"}, "notes_on_the_results": {"notes": ["Part of Sc 3d lies far down, among the s bands, which pull its lower mark down to −7.4 eV, and can pull its centre too, which comes out at −1.26 eV, so neither is given as a value.", "The highest energy at which Rb 4p holds most of the states is −9.19 eV, and the next band begins 6.90 eV above that. The highest energy at which K 3p holds most of the states is −11.64 eV, and the next band begins 2.40 eV above that."]}, "run_times": {"this_property": ["Our DFT code, r²SCAN+rVV10 single point with density of states (12 atoms, 4×4×4 k-mesh, 9×9×9 k-mesh for the density of states): 36 s on 16 vCPUs (Intel Xeon)."]}}